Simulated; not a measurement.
{"formula": "SiPBr", "space_group": "Pmn2_1", "property": "electric field gradients and quadrupole couplings", "method": {"name": "r²SCAN+rVV10", "program": "dft", "known_error": "In our tests on 74 crystals, 83 quadrupole couplings of various elements lay typically 10% from the measured ones, and within 25% four times in five, though small ones can be far off."}, "notes": ["The gradients are for atoms at rest. Vzz is the tensor's principal value of largest size. A coupling is the size of eQVzz/h, for the isotope's tabulated quadrupole moment Q (Stone, IAEA, INDC(NDS)-0833, 2021).", "The remaining notes are on the crystal's structure and ground state.", "The gap in r²SCAN+rVV10 is typically 20 to 30% too narrow, by our tests."], "values": {"sites": {"Si": {"Vzz_1e21_V_per_m2": 2.72, "asymmetry": 0.16}, "P": {"Vzz_1e21_V_per_m2": -6.53, "asymmetry": 0.02}, "Br": {"Vzz_1e21_V_per_m2": 47.7, "asymmetry": 0.07, "Vzz_axis": "towards a neighbouring Si", "isotope": "79Br", "quadrupole_coupling_size_MHz": 356, "highest_NQR_line_MHz": 178}}}, "structure": {"cell": {"a": 3.59, "b": 7.677, "c": 5.268}, "sites": [["Si", "2a", 0, 0.109, 0], ["P", "2a", 0, 0.8669, 0.2403], ["Br", "2a", 0, 0.3599, 0.2118]], "relaxed_in": "r²SCAN+rVV10", "starting_structure": "a calculated one from the Alexandria database"}, "ground_state": {"method": "r²SCAN+rVV10", "program": "dft", "energy_above_hull_meV_per_atom": 13, "magnetic_order": "none"}, "notes_on_the_results": {"notes": ["Among the atoms of Br, Vzz lies along 2 different directions.", "By Löwdin's projections, Br's p orbital along the axis of Vzz holds 1.45 electrons, and the two across it 1.90 each on average. These counts move charge from anions to cations, so they compare only between sites with like neighbours, and to about 0.03 electron. In our tests such counts followed large changes of a gradient, but not always those of about 10%.", "The remaining notes are on the crystal's structure and ground state.", "The crystal's relaxation began in space group P2_1 with 6 atoms in the primitive cell, and ended within 0.03 Å of the higher symmetry of space group Pmn2_1."]}, "run_times": {"this_property": ["r²SCAN+rVV10 single point with electric field gradients (6 atoms, 280 k-points): 14 s on 4 vCPUs (Intel Xeon).", "r²SCAN+rVV10 single point (6 atoms, 280 k-points): 18 s on 4 vCPUs (Intel Xeon).", "Together these used 2.1 vCPU-minutes."]}}